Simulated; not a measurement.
{"formula": "Au3ScO6", "space_group": "P-1", "property": "point defect", "of": {"defect": "Au on Sc's site"}, "method": {"name": "r²SCAN supercell at one k-point, searched from several starting structures in PBEsol, corrected for its size, and set against HSE06's band edges", "program": "VASP 6.6.1, with our DFT code for the band edges and the permittivity, and pydefect 0.10.1 for the correction"}, "notes": ["Charges from +2 to −2 were calculated, in a supercell of 60 atoms whose images lie 9.6 Å apart. There, at one mean-value k-point, away from Γ, VASP relaxed 17 defect structures with PBEsol, and then, with r²SCAN, the best at each charge that the defect held. A relaxation stops, often at its first step in the second functional, once it is predicted to gain under 4 meV more in the first or 8 meV in the second, and that gain is counted. One that runs out of steps may have up to 50 meV left. The size correction (after Kumagai and Oba) uses a static permittivity of 9.4 to 12.9 by axis.", "The remaining notes are on the crystal's structure and ground state.", "In our tests on compounds of Rh, Ir, Pd, Pt or Au with oxygen or a halogen, the gap in r²SCAN was typically 30 to 50% narrower than HSE06's, which may itself be too wide."], "caution": "Some of these results are doubtful; see the notes after them.", "values": {"host_band_gap_eV": 2.54, "stable_charges": null, "transition_levels": [{"charges": "+1/0", "above_valence_band_eV": null, "below_conduction_band_eV": null}, {"charges": "0/-1", "above_valence_band_eV": 1.56, "below_conduction_band_eV": 0.98}, {"charges": "-1/-2", "above_valence_band_eV": 1.88, "below_conduction_band_eV": 0.66}], "formation_energy_with_fermi_level_at_valence_band_top_eV": {"+1": null, "0": 1.38, "-1": 2.94, "-2": 4.82}, "formation_energy_with_fermi_level_in_mid_gap_eV": 1.38, "growth_for_these_energies": {"chemical_potentials_from_elements_at_0_K_eV": {"Au": 0.0, "Sc": -9.22}, "in_equilibrium_with": ["elemental Au", "solid Sc₂O₃ from the Materials Project"]}, "unpaired_electrons": {"+1": 1, "0": null, "-1": 1, "-2": 0}}, "structure": {"cell": {"a": 4.367, "b": 5.727, "c": 5.832, "alpha": 67.9, "beta": 87.1, "gamma": 90.82}, "sites": [["Au", "1a", 0, 0, 0], ["Au", "1e", 0.5, 0.5, 0], ["Au", "1f", 0.5, 0, 0.5], ["Sc", "1g", 0, 0.5, 0.5], ["O", "2i", 0.1793, 0.1435, 0.6517], ["O", "2i", 0.2393, 0.6884, 0.154], ["O", "2i", 0.3172, 0.6549, 0.6745]], "relaxed_in": "r²SCAN", "starting_structure": "a guess, made by putting other elements into another crystal's structure, and relaxing or resizing it with learned potentials"}, "ground_state": {"method": "r²SCAN", "program": "our DFT code", "energy_above_hull_meV_per_atom": 0, "magnetic_order": "none"}, "notes_on_the_results": {"notes": ["Aligned by the mean electrostatic potential, HSE06's valence-band top lies 0.84 eV below r²SCAN's, and its conduction-band bottom 0.47 eV above r²SCAN's, whose gap is 1.23 eV with the supercell's settings. These values leave out spin–orbit coupling, which narrows the ground state's gap by 0.02 eV. Unless it is said below, a deep level stays put while those edges move, so its depth changes by that edge's shift.", "At a charge of 0, with two unpaired electrons and 38% of the atoms' spin on one Au, it has 6 O at 2.13 to 2.17 Å, where Sc had 6 O at 2.08 to 2.13 Å. At a charge of −1, with one unpaired electron and 39% of the atoms' spin on one Au, it has 6 O at 2.09 to 2.24 Å, where Sc had 6 O at 2.08 to 2.13 Å. At a charge of +1, with one unpaired electron and 64% of the atoms' spin on one Au and two O, it has 6 O at 2.06 to 2.23 Å, where Sc had 6 O at 2.08 to 2.13 Å. At a charge of −2, it has 6 O at 2.11 to 2.23 Å, where Sc had 6 O at 2.08 to 2.13 Å.", "By these energies the crystal can't form from O₂ at 1000 K and 1 bar (−1.10 eV for O), so the growth that needs the least of that gas is taken, whether or not it is the best.", "The following capture's numbers are only for information, and aren't settled, since the energy of one of its two charges isn't. At a charge of +1 the defect can capture an electron from the conduction-band bottom, which frees 1.56 eV. The atoms then move, by 2.5 amu^½ Å in mass-weighted distance, and give 0.30 eV to phonons, so the emission peaks at 1.26 eV. Of that relaxation, 0.11 eV is the correction for the cell's size, mostly for the ions' polarisation beyond it. The motion and its forces are only those within the cell. By the forces that set off that motion, the phonons' mean energy is 46 meV. That makes the band 0.28 eV wide at half its height in the cold, and 0.33 eV at 300 K. The classical barrier to capture and the Huang–Rhys factor are too sensitive to the small forces that were left on the initial structure to be given. Any error in HSE06's gap passes into these energies. Stiff modes rule the phonons' mean energy, so a Huang–Rhys factor made from it would be a lower bound. This isn't the light of a transition within Au's own d or f shells, which wasn't calculated. The electron is taken from its band's edge, though by this method it first traps itself in this crystal, by perhaps 0.19 eV, which would lower the zero-phonon line by as much. In our tests in GaN, this method's emission peaks were 0.15 to 0.9 eV too low.", "Where Au has a partly filled d or f shell, its levels are less sure, since r²SCAN misplaces such a shell. The spin isn't settled, since with no unpaired electrons the charge of 0 lies only about 0.05 eV higher than with two.", "This method gives each carrier all of its band edge's move from r²SCAN to HSE06, or none of it, though a carrier may really take a part. Carriers that several atoms near the defect share are given none, which may leave the calculated state too low at a charge of +2 and +1. Carriers in a wide orbital are given all of it, which raises the calculated state by 1.7 eV at a charge of +2, and may be too much. So the energy at a charge of +2 or +1 turns on that, and isn't settled. That leaves the list of stable charges and the level (+1/0) unsettled.", "These numbers aren't settled, and are only for information. The charges that came out stable are +1, 0, −1 and −2. With the Fermi level at the valence-band top, the formation energy came out at 1.61 eV at a charge of +2 and 0.40 eV at +1. Counted from the valence-band top, the runs put the level (+1/0) at 0.98 eV.", "With the Fermi level less than 0.13 eV below the conduction-band bottom its energy is below zero, so it would form until it had pushed the Fermi level back.", "Each charge's spin was chosen at a k-point that splits degenerate levels, and in PBEsol unless another came close there, so a higher one may be the true one. An electron that might trap itself beside it wasn't sought. Only the nearest neighbours are listed, so longer bonds may be left out. HSE06 often makes so wide a gap too narrow, by a few tenths of an eV or, in the widest, by over 2 eV, so levels may lie further from one edge or both than is given, and one just inside the true gap may be missed. The edges' error also passes into the formation energies of charged states, and of those with a shallow or localised carrier."], "on_the_method": {"known_error": "This sort of defect wasn't checked systematically, but donors' levels deeper than 0.1 eV were 0.4 eV from measured ones on average, and anion vacancies' 0.6 eV; formation energies were 0.5 eV off for Schottky and Frenkel pairs, nearly all in halides, and a like calculation of neutral oxygen vacancies was 0.8 eV off."}}, "run_times": {"this_property": ["Our DFT code, r²SCAN single point (10 atoms, 72 k-points): 9 s on 4 vCPUs (AMD EPYC).", "Our DFT code, HSE06 single point with band energies (10 atoms, 120 k-points, bands at 4 k-points): 76 s on 16 vCPUs (AMD EPYC).", "Our DFT code, r²SCAN single point with band energies (10 atoms, 140 k-points, bands at 4 k-points): 14 s on 4 vCPUs (AMD EPYC).", "Our DFT code, r²SCAN DFPT Γ-point phonons, permittivity and Born charges with their ground state (10 atoms, 180 k-points, further k-points of its own for the field's response): 63 s on 16 vCPUs (AMD EPYC).", "pydefect, finite-size charge corrections, 18 runs: 2 to 3 s each on 4 vCPUs (AMD EPYC), summing to 37 s.", "Its runs, timed or not, include those on the perfect crystal, and any on an element, but not those behind its hull of competing phases."]}}